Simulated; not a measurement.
{"formula": "La5Y3", "space_group": "P4/mmm", "property": "orbital make-up of the electronic states", "method": {"name": "r²SCAN, with Löwdin's projections of the states", "program": "our DFT code", "known_error": "In our tests on 61 crystals, our DFT code and VASP agreed within 0.05 eV on a centre and 1 point on a share nine times in ten, but another choice of orbitals often changes a share by 10 to 60% of itself, and typically moves a centre by 0.1 eV, or by 0.3 for an early metal's d and 0.7 for a metal's p."}, "notes": ["Our DFT code projects the states on free atoms' orbitals, made orthogonal by Löwdin's method, and our own script averages over energy, so counts and shares are approximate.", "The remaining notes are on the crystal's structure and ground state.", "r²SCAN can give a metal moments that are too large, or that the real one lacks, and can choose the wrong order."], "caution": "Some of these results are doubtful; see the notes after them.", "values": {"filled_shells": null, "shares_at_the_fermi_level_percent": null}, "structure": {"cell": {"a": 3.768, "c": 20.589}, "sites": [["La", "1a", 0, 0, 0], ["La", "2g", 0, 0, 0.2446], ["La", "2h", 0.5, 0.5, 0.3715], ["Y", "1b", 0, 0, 0.5], ["Y", "2h", 0.5, 0.5, 0.1215]], "relaxed_in": "r²SCAN", "starting_structure": "a calculated one from the Alexandria database"}, "ground_state": {"method": "r²SCAN", "program": "our DFT code", "energy_above_hull_meV_per_atom": 8, "magnetic_order": "antiferromagnetic"}, "notes_on_the_results": {"notes": ["A run for this analysis departs from the ground state's: a moment differs by 1.30 μB. So one of the two isn't converged, or they are in different states. For that reason its figures, which follow, don't count as the crystal's values. Filled states per atom, of the shells that this analysis covers, with their centre, and in brackets their mean energies around the 10% and the 90% mark: La 5d, 2.4 electrons at −0.93 eV (−1.83 to −0.26); La 4f, 0.1 electrons at −0.59 eV (−1.27 to −0.12); Y 4d, 1.9 electrons at −0.83 eV (−1.73 to −0.22). Energies are from the Fermi level, and states are counted down to −12 eV, or −17 for La 5d and Y 4d. A shell may have gaps between its marks, and a little weight in a distant band can pull either one far out. The d shells of La and Y are wide enough to take in part of their neighbours' states, so their counts can be too high. The f shell of La is empty in the free atom, so what is counted in it is mixed in from other states, and depends much on the projection.", "A run for this analysis departs from the ground state's: a moment differs by 1.30 μB. So one of the two isn't converged, or they are in different states. For that reason its figures, which follow, don't count as the crystal's values. States at the Fermi level, per eV and per atom of each element: La 5d 0.834, La 4f 0.100 and Y 4d 0.814. So the states there are 53% La 5d, 6% La 4f, 31% Y 4d and 10% in other orbitals. The d shells of La and Y are wide enough to take in part of their neighbours' states, so their shares can be too high. The f shell of La is empty in the free atom, so its share depends much on the projection. All the states, of both spins, per eV and atom: 0.988 at the Fermi level. Below it they average 1.030 over 0.3 eV and 1.462 over 1.5 eV, and above it 0.949 and 1.563. Within 1.5 eV of the Fermi level, and averaged over about 0.1 eV, that density is highest (2.17) at +1.45 eV. It is lowest (0.91) at +0.25 eV."]}, "run_times": {"this_property": ["Our DFT code, r²SCAN single point with density of states, 2 runs (16 atoms, 300 k-points, 867-point k-mesh for the density of states, spin-polarised): 6.1 to 12 min each on 16 vCPUs (Intel Xeon).", "Our DFT code, r²SCAN single point with density of states (16 atoms, 588 k-points, 867-point k-mesh for the density of states, spin-polarised): 13 min on 32 vCPUs (Intel Xeon).", "Together these used 12 vCPU-hours."]}}